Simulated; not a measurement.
{"material": "amorphous Hf₀.₉Si₀.₁O₂ on Ga₂AsP", "family": "amorphous insulators on silicon, germanium and other cubic channels", "design": {"channel": "Ga2AsP", "host": "Hf", "guest": "Si", "share": 0.1, "nitrogen": 0}, "what": "one periodic stack of amorphous Hf₀.₉Si₀.₁O₂ and Ga₂AsP(001), with two interfaces", "formula": "Ga48Hf36As20O92P20Si4", "method": "A stack is periodic, with two abrupt interfaces on Ga₂AsP(001), and has no native oxide, interlayer, hydrogen or fixed charge. Both of the channel's faces end in Ga. The insulator has just enough extra anions to take the electrons of the faces' cut bonds. The channel is an unstrained, ordered cell of eight atoms, and not a random alloy. The insulator was melted and quenched between the faces by the learned potential PET-MAD, with every mass set to 25 u, under restraints that keep the channel whole, its back bonds free of anions, the anions apart and the film unpolarised. Then r²SCAN relaxed it for up to about eight steps at one k-point, with the channel's inner planes held, and lined up the two sides by the potentials at their atoms. The insulator's edges are medians over 6 cells of the glass alone, which PET-MAD quenched and r²SCAN relaxed. They are from PBE0 with 1/ε∞ of exact exchange, in one snapshot of PET-MAD's zero-point and 300 K vibrations. The channel's edges are HSE06's at r²SCAN's lattice, with the valence edge raised as spin–orbit coupling raises r²SCAN's. The code is our DFT code, but for the channel's lattice and spin–orbit shift and the glass's ε∞, which are VASP's.", "check_against_measurements": {"summary": "This method failed its check, against internal photoemission from one group on 12 channels and photoemission from seven groups on silicon. Between channels, a change in the insulator's conduction edge over the channel's valence edge was 0.68 eV off (root mean square), where 0.5 was allowed and predicting no change gives 0.70. A change of insulator was 0.69 eV off for electrons, against 0.64, and 0.87 for holes, against 0.92. Without silica, both were about twice as far off as predicting no change. Against internal photoemission, the conduction edges of insulators other than silica lay 0.5 eV too low on silicon, on average, and 0.5 eV too high on germanium. Barriers for holes were 0.7 eV too high on average, and Al₂O₃'s and HfO₂'s on silicon 0.9 to 2.3 eV too high. Nine of the alloy channels weren't compared, SiGe among them. The channel's gap, which the barrier for electrons subtracts, is unchecked, as are the density, the permittivity and the bonds.", "properties": {}}, "caveats": ["The potential feels no long-range field, and it sets where the ions near the interface end up, and so the interface's dipole. Melting eight pairs again in r²SCAN moved their mean barriers by up to 0.7 eV, and the standard errors leave that out.", "A stack has a gap if r²SCAN gives it over 0.3 eV at its one k-point. The others are averaged in, and the mean is unsound if they are the majority.", "By our own rule, a cell is partly crystallised if its cations' strongest Bragg peak is over half a perfect crystal's. Glassy ones have 0.15 to 0.4 of it, and some lie between.", "The hybrid's gaps of these glasses can miss those of real films by about 2 eV either way. Silica's is 9.9 eV against a measured 8.9 (Afanas'ev and Stesmans, 2000)."], "this_stack": {"electron_barrier_ev": 1.974, "hole_barrier_ev": 2.69, "r2scan_gap_at_one_k_point_ev": 2.04}, "mean_of_all_stacks": {"electron_barrier_ev": 1.843, "hole_barrier_ev": 2.821, "percent_with_a_gap": 100.0}, "partly_crystallised": false, "strongest_bragg_peak_of_the_cations": 0.25, "mean_atom_of_the_channel_faces": {"bonds_to_insulator_anions": 2.0, "bonds_to_insulator_cations": 0.125, "bonds_along_the_face": 0.0, "share_with_under_four_bonds": 0.0}, "largest_force_left_ev_angstrom": 0.061, "quench_ps": 13.8, "structure_from_learned_potential": {"lattice_angstrom": [[11.115, 0.0, 0.0], [0.0, 11.115, 0.0], [0.0, 0.0, 30.191]], "sites_fractional": [["Ga", 0.0301, 0.0233, 0.4664], ["Ga", 0.2465, 0.2343, 0.4545], ["Ga", 0.0078, 0.4746, 0.4672], ["Ga", 0.2958, 0.7973, 0.4681], ["Ga", 0.5006, 0.0026, 0.4589], ["Ga", 0.71, 0.2229, 0.4603], ["Ga", 0.5212, 0.5066, 0.4618], ["Ga", 0.7256, 0.7399, 0.4559], ["P", 0.131, 0.3753, 0.4152], ["As", 0.3772, 0.1189, 0.4089], ["P", 0.1389, 0.8854, 0.4191], ["As", 0.3744, 0.6289, 0.4209], ["P", 0.6262, 0.3752, 0.4134], ["As", 0.8747, 0.1239, 0.4191], ["P", 0.6252, 0.881, 0.4127], ["As", 0.8862, 0.6228, 0.4208], ["Ga", 0.0006, 0.251, 0.3703], ["Ga", 0.2426, 0.9987, 0.3662], ["Ga", 0.0098, 0.7534, 0.3725], ["Ga", 0.2487, 0.506, 0.37], ["Ga", 0.5065, 0.253, 0.3671], ["Ga", 0.7518, 0.0028, 0.3686], ["Ga", 0.5019, 0.7482, 0.3695], ["Ga", 0.7534, 0.5034, 0.3699], ["P", 0.125, 0.125, 0.3221], ["As", 0.375, 0.375, 0.3221], ["P", 0.125, 0.625, 0.3221], ["As", 0.375, 0.875, 0.3221], ["P", 0.625, 0.125, 0.3221], ["As", 0.875, 0.375, 0.3221], ["P", 0.625, 0.625, 0.3221], ["As", 0.875, 0.875, 0.3221], ["Ga", 0.0044, 0.0, 0.2761], ["Ga", 0.2456, 0.25, 0.2761], ["Ga", 0.0044, 0.5, 0.2761], ["Ga", 0.2456, 0.75, 0.2761], ["Ga", 0.5044, 0.0, 0.2761], ["Ga", 0.7456, 0.25, 0.2761], ["Ga", 0.5044, 0.5, 0.2761], ["Ga", 0.7456, 0.75, 0.2761], ["P", 0.125, 0.375, 0.2301], ["As", 0.375, 0.125, 0.2301], ["P", 0.125, 0.875, 0.2301], ["As", 0.375, 0.625, 0.2301], ["P", 0.625, 0.375, 0.2301], ["As", 0.875, 0.125, 0.2301], ["P", 0.625, 0.875, 0.2301], ["As", 0.875, 0.625, 0.2301], ["Ga", 0.0044, 0.25, 0.1841], ["Ga", 0.2456, 0.0, 0.1841], ["Ga", 0.0044, 0.75, 0.1841], ["Ga", 0.2456, 0.5, 0.1841], ["Ga", 0.5044, 0.25, 0.1841], ["Ga", 0.7456, 0.0, 0.1841], ["Ga", 0.5044, 0.75, 0.1841], ["Ga", 0.7456, 0.5, 0.1841], ["P", 0.125, 0.125, 0.1381], ["As", 0.375, 0.375, 0.1381], ["P", 0.125, 0.625, 0.1381], ["As", 0.375, 0.875, 0.1381], ["P", 0.625, 0.125, 0.1381], ["As", 0.875, 0.375, 0.1381], ["P", 0.625, 0.625, 0.1381], ["As", 0.875, 0.875, 0.1381], ["Ga", 0.0072, 0.9978, 0.0916], ["Ga", 0.2523, 0.2412, 0.0911], ["Ga", 0.015, 0.4935, 0.0926], ["Ga", 0.2508, 0.7412, 0.088], ["Ga", 0.5035, 0.004, 0.0918], ["Ga", 0.7506, 0.2436, 0.0938], ["Ga", 0.4996, 0.5092, 0.0911], ["Ga", 0.7443, 0.7506, 0.0928], ["P", 0.1351, 0.365, 0.0443], ["As", 0.389, 0.1312, 0.0415], ["P", 0.1226, 0.8692, 0.0438], ["As", 0.3827, 0.622, 0.0354], ["P", 0.643, 0.3885, 0.053], ["As", 0.8766, 0.1229, 0.0447], ["P", 0.6301, 0.8842, 0.0474], ["As", 0.8856, 0.6261, 0.0515], ["Ga", 0.9858, 0.2683, 0.0005], ["Ga", 0.2602, 0.9842, 0.0028], ["Ga", 0.977, 0.7621, 0.9991], ["Ga", 0.2767, 0.4536, 0.9924], ["Ga", 0.5295, 0.2917, 0.0032], ["Ga", 0.7662, 0.9846, 0.9967], ["Ga", 0.5027, 0.7894, 0.9959], ["Ga", 0.7683, 0.4985, 0.005], ["O", 0.8944, 0.0464, 0.5972], ["Hf", 0.1403, 0.712, 0.8493], ["O", 0.9646, 0.4892, 0.7308], ["O", 0.25, 0.1464, 0.7703], ["O", 0.2688, 0.2252, 0.9326], ["O", 0.2995, 0.6031, 0.8422], ["O", 0.1247, 0.6948, 0.6148], ["Hf", 0.8788, 0.0984, 0.7949], ["O", 0.3962, 0.2944, 0.5889], ["O", 0.6184, 0.2732, 0.9493], ["O", 0.2666, 0.5768, 0.7155], ["O", 0.9815, 0.7871, 0.845], ["O", 0.4515, 0.0527, 0.9294], ["O", 0.1321, 0.0218, 0.5718], ["O", 0.3952, 0.3332, 0.8663], ["O", 0.8634, 0.6758, 0.7633], ["Si", 0.6773, 0.2056, 0.8405], ["Hf", 0.6697, 0.6382, 0.5476], ["O", 0.5275, 0.5838, 0.87], ["Hf", 0.6041, 0.9713, 0.9034], ["O", 0.0713, 0.5033, 0.5229], ["Hf", 0.7543, 0.5261, 0.7358], ["Hf", 0.0591, 0.4452, 0.5824], ["O", 0.156, 0.4792, 0.9518], ["O", 0.5945, 0.5421, 0.699], ["O", 0.729, 0.0653, 0.9444], ["O", 0.4775, 0.9827, 0.6318], ["Hf", 0.6145, 0.6687, 0.6476], ["O", 0.0678, 0.5408, 0.8631], ["Hf", 0.251, 0.155, 0.5509], ["O", 0.0995, 0.9891, 0.6669], ["O", 0.8762, 0.8688, 0.6668], ["O", 0.3096, 0.8701, 0.5995], ["O", 0.8262, 0.4738, 0.8027], ["Hf", 0.7978, 0.2496, 0.9232], ["Hf", 0.921, 0.7105, 0.6383], ["O", 0.7868, 0.6247, 0.6774], ["O", 0.9073, 0.2209, 0.6513], ["Hf", 0.4469, 0.5188, 0.7361], ["O", 0.6093, 0.6375, 0.4814], ["O", 0.3347, 0.2691, 0.5056], ["O", 0.9529, 0.6643, 0.9469], ["Hf", 0.9785, 0.3975, 0.826], ["O", 0.6091, 0.8232, 0.9477], ["O", 0.4126, 0.0824, 0.5514], ["O", 0.8961, 0.3837, 0.8884], ["Hf", 0.2448, 0.7448, 0.7495], ["O", 0.9317, 0.9637, 0.5084], ["O", 0.6412, 0.715, 0.8115], ["Hf", 0.3002, 0.9654, 0.6597], ["O", 0.677, 0.264, 0.6107], ["O", 0.4662, 0.8623, 0.8732], ["O", 0.4355, 0.6205, 0.6457], ["O", 0.9046, 0.3494, 0.4822], ["Hf", 0.2893, 0.3141, 0.6395], ["O", 0.6027, 0.4939, 0.7778], ["Hf", 0.9496, 0.2929, 0.713], ["O", 0.1255, 0.2927, 0.6936], ["O", 0.66, 0.051, 0.6805], ["Hf", 0.6724, 0.5188, 0.8403], ["O", 0.1405, 0.3992, 0.7896], ["Hf", 0.8311, 0.9025, 0.5556], ["Si", 0.8228, 0.3767, 0.525], ["Hf", 0.1348, 0.1564, 0.9033], ["O", 0.1227, 0.3084, 0.8661], ["O", 0.7493, 0.7848, 0.5147], ["O", 0.7621, 0.7311, 0.6], ["Hf", 0.3149, 0.9193, 0.9115], ["O", 0.1529, 0.1277, 0.491], ["O", 0.5737, 0.1301, 0.8662], ["Hf", 0.4427, 0.2372, 0.9162], ["O", 0.7064, 0.5954, 0.9628], ["O", 0.425, 0.9849, 0.7088], ["O", 0.7905, 0.5169, 0.5275], ["O", 0.8096, 0.1612, 0.8636], ["Hf", 0.7392, 0.106, 0.6255], ["O", 0.5914, 0.8209, 0.6812], ["Hf", 0.2661, 0.6347, 0.6523], ["O", 0.7081, 0.2854, 0.5195], ["Si", 0.9932, 0.6289, 0.7431], ["O", 0.3658, 0.4083, 0.7822], ["O", 0.9392, 0.5191, 0.624], ["O", 0.8532, 0.8537, 0.9746], ["O", 0.4115, 0.3703, 0.9709], ["O", 0.7424, 0.8723, 0.8759], ["O", 0.2085, 0.471, 0.6237], ["Hf", 0.9737, 0.9242, 0.7154], ["O", 0.2014, 0.7696, 0.5157], ["Hf", 0.2661, 0.4281, 0.8406], ["O", 0.4159, 0.683, 0.7665], ["O", 0.5737, 0.138, 0.4851], ["Hf", 0.1852, 0.0094, 0.8036], ["O", 0.2697, 0.7993, 0.6863], ["O", 0.9408, 0.2696, 0.7808], ["O", 0.9385, 0.1021, 0.7288], ["Hf", 0.8145, 0.7822, 0.8212], ["O", 0.2563, 0.1338, 0.6352], ["O", 0.9776, 0.1973, 0.9428], ["Hf", 0.5068, 0.2694, 0.5352], ["O", 0.2089, 0.7799, 0.9029], ["O", 0.9665, 0.8105, 0.5809], ["O", 0.103, 0.6534, 0.7785], ["Hf", 0.1451, 0.8323, 0.5703], ["Hf", 0.4651, 0.7127, 0.8333], ["O", 0.3639, 0.8666, 0.9766], ["O", 0.8613, 0.9226, 0.777], ["Hf", 0.0474, 0.1152, 0.6232], ["Hf", 0.4809, 0.9138, 0.5689], ["O", 0.7936, 0.635, 0.8723], ["O", 0.7062, 0.1678, 0.7908], ["O", 0.6672, 0.9887, 0.5781], ["O", 0.1838, 0.0108, 0.949], ["O", 0.66, 0.5204, 0.6041], ["Si", 0.5475, 0.9584, 0.6801], ["O", 0.0278, 0.7152, 0.7013], ["O", 0.1302, 0.9029, 0.7516], ["O", 0.3693, 0.3576, 0.6972], ["O", 0.5402, 0.7452, 0.5781], ["O", 0.513, 0.4363, 0.5168], ["Hf", 0.7812, 0.408, 0.6283], ["Hf", 0.0021, 0.5032, 0.9246], ["O", 0.8764, 0.3892, 0.9742], ["O", 0.0339, 0.0699, 0.8299], ["O", 0.6675, 0.3405, 0.8613], ["O", 0.4251, 0.89, 0.497], ["O", 0.2619, 0.8286, 0.8129], ["O", 0.1298, 0.2691, 0.5887], ["Hf", 0.7686, 0.7313, 0.9286], ["Hf", 0.2443, 0.3082, 0.7462], ["O", 0.8915, 0.3485, 0.5724], ["O", 0.249, 0.0424, 0.8662], ["O", 0.7867, 0.3762, 0.6968]]}, "structure_after_r2scan": {"lattice_angstrom": [[11.115, 0.0, 0.0], [0.0, 11.115, 0.0], [0.0, 0.0, 30.191]], "sites_fractional": [["Ga", 0.0206, 0.0237, 0.4661], ["Ga", 0.2382, 0.2347, 0.4536], ["Ga", 0.9989, 0.475, 0.4666], ["Ga", 0.2881, 0.7993, 0.4674], ["Ga", 0.4929, 0.0032, 0.4582], ["Ga", 0.7029, 0.2245, 0.4597], ["Ga", 0.5142, 0.5059, 0.4601], ["Ga", 0.7196, 0.7402, 0.4548], ["P", 0.1251, 0.3767, 0.4146], ["As", 0.3713, 0.1208, 0.4085], ["P", 0.1332, 0.8862, 0.4186], ["As", 0.3684, 0.6303, 0.4203], ["P", 0.6224, 0.3755, 0.4124], ["As", 0.869, 0.1256, 0.4188], ["P", 0.6206, 0.8822, 0.412], ["As", 0.8815, 0.6241, 0.4205], ["Ga", 0.9989, 0.2496, 0.37], ["Ga", 0.2403, 0.9972, 0.366], ["Ga", 0.0085, 0.7524, 0.3723], ["Ga", 0.2463, 0.5049, 0.3697], ["Ga", 0.5046, 0.2513, 0.3668], ["Ga", 0.7496, 0.0021, 0.3683], ["Ga", 0.4998, 0.7468, 0.3694], ["Ga", 0.7518, 0.5027, 0.3698], ["P", 0.125, 0.125, 0.3221], ["As", 0.375, 0.375, 0.3221], ["P", 0.125, 0.625, 0.3221], ["As", 0.375, 0.875, 0.3221], ["P", 0.625, 0.125, 0.3221], ["As", 0.875, 0.375, 0.3221], ["P", 0.625, 0.625, 0.3221], ["As", 0.875, 0.875, 0.3221], ["Ga", 0.0044, 0.0, 0.2761], ["Ga", 0.2456, 0.25, 0.2761], ["Ga", 0.0044, 0.5, 0.2761], ["Ga", 0.2456, 0.75, 0.2761], ["Ga", 0.5044, 0.0, 0.2761], ["Ga", 0.7456, 0.25, 0.2761], ["Ga", 0.5044, 0.5, 0.2761], ["Ga", 0.7456, 0.75, 0.2761], ["P", 0.125, 0.375, 0.2301], ["As", 0.375, 0.125, 0.2301], ["P", 0.125, 0.875, 0.2301], ["As", 0.375, 0.625, 0.2301], ["P", 0.625, 0.375, 0.2301], ["As", 0.875, 0.125, 0.2301], ["P", 0.625, 0.875, 0.2301], ["As", 0.875, 0.625, 0.2301], ["Ga", 0.0044, 0.25, 0.1841], ["Ga", 0.2456, 0.0, 0.1841], ["Ga", 0.0044, 0.75, 0.1841], ["Ga", 0.2456, 0.5, 0.1841], ["Ga", 0.5044, 0.25, 0.1841], ["Ga", 0.7456, 0.0, 0.1841], ["Ga", 0.5044, 0.75, 0.1841], ["Ga", 0.7456, 0.5, 0.1841], ["P", 0.125, 0.125, 0.1381], ["As", 0.375, 0.375, 0.1381], ["P", 0.125, 0.625, 0.1381], ["As", 0.375, 0.875, 0.1381], ["P", 0.625, 0.125, 0.1381], ["As", 0.875, 0.375, 0.1381], ["P", 0.625, 0.625, 0.1381], ["As", 0.875, 0.875, 0.1381], ["Ga", 0.0064, 0.9972, 0.0915], ["Ga", 0.2518, 0.2411, 0.0908], ["Ga", 0.014, 0.4944, 0.0923], ["Ga", 0.2486, 0.7404, 0.0879], ["Ga", 0.5036, 0.0041, 0.0915], ["Ga", 0.7492, 0.2439, 0.0938], ["Ga", 0.4983, 0.5092, 0.091], ["Ga", 0.7442, 0.7499, 0.0925], ["P", 0.1306, 0.3632, 0.044], ["As", 0.3874, 0.1297, 0.0403], ["P", 0.1178, 0.8657, 0.0437], ["As", 0.3771, 0.6177, 0.0348], ["P", 0.6388, 0.3863, 0.0526], ["As", 0.8705, 0.1182, 0.0446], ["P", 0.6256, 0.8795, 0.0467], ["As", 0.8835, 0.6249, 0.0502], ["Ga", 0.978, 0.2656, 0.0016], ["Ga", 0.256, 0.9815, 0.0034], ["Ga", 0.9727, 0.7586, 0.9962], ["Ga", 0.269, 0.4481, 0.9906], ["Ga", 0.5247, 0.2902, 0.0022], ["Ga", 0.76, 0.9783, 0.9959], ["Ga", 0.494, 0.7847, 0.9956], ["Ga", 0.7629, 0.4966, 0.0047], ["O", 0.881, 0.0487, 0.5959], ["Hf", 0.1203, 0.7069, 0.8497], ["O", 0.9469, 0.4846, 0.7287], ["O", 0.2321, 0.1407, 0.7701], ["O", 0.2571, 0.2237, 0.9353], ["O", 0.2787, 0.5988, 0.8426], ["O", 0.1109, 0.6953, 0.6126], ["Hf", 0.8569, 0.0933, 0.7929], ["O", 0.381, 0.2921, 0.5879], ["O", 0.6123, 0.2698, 0.9482], ["O", 0.2517, 0.575, 0.714], ["O", 0.9605, 0.7796, 0.8431], ["O", 0.4361, 0.049, 0.9297], ["O", 0.12, 0.0244, 0.5705], ["O", 0.3706, 0.3251, 0.8665], ["O", 0.8437, 0.673, 0.7595], ["Si", 0.6564, 0.2011, 0.8395], ["Hf", 0.6589, 0.6418, 0.546], ["O", 0.5067, 0.5777, 0.8688], ["Hf", 0.5886, 0.9661, 0.9034], ["O", 0.0634, 0.5015, 0.5222], ["Hf", 0.7342, 0.5252, 0.7338], ["Hf", 0.0484, 0.4444, 0.5816], ["O", 0.1483, 0.4751, 0.95], ["O", 0.5725, 0.5505, 0.6983], ["O", 0.7189, 0.0581, 0.9438], ["O", 0.4631, 0.9826, 0.6313], ["Hf", 0.5948, 0.6711, 0.6454], ["O", 0.0501, 0.5334, 0.8624], ["Hf", 0.2404, 0.1575, 0.5502], ["O", 0.083, 0.9863, 0.6656], ["O", 0.8607, 0.8635, 0.6666], ["O", 0.2956, 0.8726, 0.5988], ["O", 0.8096, 0.4757, 0.8015], ["Hf", 0.7887, 0.2378, 0.9244], ["Hf", 0.9091, 0.7105, 0.6361], ["O", 0.7693, 0.6117, 0.672], ["O", 0.8921, 0.2193, 0.6506], ["Hf", 0.4279, 0.5141, 0.7369], ["O", 0.6021, 0.6374, 0.4793], ["O", 0.3251, 0.2689, 0.5046], ["O", 0.944, 0.6567, 0.9446], ["Hf", 0.9556, 0.3916, 0.8262], ["O", 0.5998, 0.8184, 0.9472], ["O", 0.4012, 0.0826, 0.5499], ["O", 0.8756, 0.378, 0.8884], ["Hf", 0.2252, 0.7405, 0.749], ["O", 0.9207, 0.9635, 0.5076], ["O", 0.6201, 0.7083, 0.8098], ["Hf", 0.2865, 0.9645, 0.6596], ["O", 0.6643, 0.2725, 0.609], ["O", 0.4484, 0.8569, 0.8738], ["O", 0.4168, 0.6251, 0.6411], ["O", 0.8943, 0.3511, 0.4813], ["Hf", 0.2761, 0.3131, 0.6392], ["O", 0.5849, 0.4877, 0.7756], ["Hf", 0.9307, 0.2905, 0.7125], ["O", 0.1072, 0.2888, 0.6943], ["O", 0.646, 0.0567, 0.6782], ["Hf", 0.6524, 0.5156, 0.8386], ["O", 0.1187, 0.3873, 0.79], ["Hf", 0.8183, 0.9055, 0.5551], ["Si", 0.8131, 0.3782, 0.5245], ["Hf", 0.125, 0.1534, 0.9061], ["O", 0.103, 0.3036, 0.8683], ["O", 0.7391, 0.7879, 0.5131], ["O", 0.7515, 0.7336, 0.5976], ["Hf", 0.2985, 0.9141, 0.9119], ["O", 0.1437, 0.1285, 0.4893], ["O", 0.5563, 0.1255, 0.8669], ["Hf", 0.4299, 0.2339, 0.9161], ["O", 0.6992, 0.5911, 0.962], ["O", 0.4128, 0.9868, 0.7081], ["O", 0.7796, 0.5184, 0.5267], ["O", 0.7901, 0.1618, 0.8629], ["Hf", 0.7282, 0.1152, 0.6242], ["O", 0.5799, 0.8242, 0.6793], ["Hf", 0.2494, 0.636, 0.6513], ["O", 0.6993, 0.286, 0.5186], ["Si", 0.9753, 0.6237, 0.7415], ["O", 0.3434, 0.4065, 0.7828], ["O", 0.9279, 0.5212, 0.6219], ["O", 0.8481, 0.8502, 0.9722], ["O", 0.4066, 0.3684, 0.9696], ["O", 0.724, 0.8715, 0.8729], ["O", 0.1953, 0.4699, 0.6236], ["Hf", 0.9569, 0.9222, 0.7149], ["O", 0.1902, 0.774, 0.5143], ["Hf", 0.2433, 0.4231, 0.8413], ["O", 0.3956, 0.6777, 0.767], ["O", 0.5657, 0.1392, 0.4839], ["Hf", 0.1664, 0.0046, 0.8038], ["O", 0.2546, 0.7988, 0.6863], ["O", 0.913, 0.2672, 0.7799], ["O", 0.9186, 0.0987, 0.7274], ["Hf", 0.7936, 0.7781, 0.8194], ["O", 0.2416, 0.1333, 0.6359], ["O", 0.9665, 0.1911, 0.9439], ["Hf", 0.4978, 0.2686, 0.5349], ["O", 0.1874, 0.7787, 0.9029], ["O", 0.9548, 0.8156, 0.5805], ["O", 0.0836, 0.6481, 0.7774], ["Hf", 0.1332, 0.8356, 0.569], ["Hf", 0.444, 0.708, 0.8334], ["O", 0.3542, 0.8607, 0.976], ["O", 0.8413, 0.9173, 0.7749], ["Hf", 0.0346, 0.115, 0.6226], ["Hf", 0.4709, 0.9171, 0.5686], ["O", 0.773, 0.6332, 0.8707], ["O", 0.6827, 0.154, 0.7905], ["O", 0.6531, 0.9941, 0.5769], ["O", 0.1732, 0.0081, 0.9507], ["O", 0.6416, 0.525, 0.6018], ["Si", 0.5353, 0.962, 0.6791], ["O", 0.0144, 0.708, 0.6996], ["O", 0.1129, 0.8998, 0.7508], ["O", 0.3529, 0.3547, 0.6975], ["O", 0.5287, 0.7479, 0.5768], ["O", 0.5018, 0.433, 0.5143], ["Hf", 0.7665, 0.4205, 0.6281], ["Hf", 0.9903, 0.4921, 0.9251], ["O", 0.8715, 0.386, 0.9745], ["O", 0.0126, 0.0635, 0.8261], ["O", 0.6397, 0.3386, 0.8551], ["O", 0.4174, 0.8899, 0.4957], ["O", 0.2414, 0.8229, 0.8127], ["O", 0.1176, 0.2688, 0.5884], ["Hf", 0.7588, 0.7263, 0.9276], ["Hf", 0.2268, 0.3027, 0.7465], ["O", 0.8806, 0.3504, 0.5718], ["O", 0.2289, 0.0376, 0.8668], ["O", 0.7671, 0.3747, 0.6956]]}, "definitions": "The barrier for holes is the channel's valence edge less the insulator's, and that for electrons is the insulator's conduction edge less the channel's. By our own rule, the glass's valence edge passes over one filled level for every 20 anions, which in oxides usually puts it 0.2 to 0.7 eV under the highest, and with nitrogen can put it further. Its conduction edge passes over up to as many empty levels that are spread over fewer than ten atoms.", "run_times": ["r²SCAN and HSE06 on the channel's crystal in our DFT code (8 atoms): 49 s on 16 vCPUs (AMD EPYC).", "melt, quench and vibrations of the glass with PET-MAD, 6 runs (99 atoms): 1,576 to 2,757 s each on 4 vCPUs (AMD EPYC).", "r²SCAN relaxation of the glass in our DFT code, 6 runs (99 atoms): 158 to 299 s each on 16 vCPUs (AMD EPYC, Intel Xeon).", "levels of the glass in our DFT code, once with HSE06 and twice with dielectric-dependent PBE0, 6 runs (99 atoms): 419 to 753 s each on 16 vCPUs (AMD EPYC, Intel Xeon).", "melt and quench of the insulator on the channel with PET-MAD, 10 runs (220 atoms): 624 to 1,496 s each on 16 vCPUs (AMD EPYC, Intel Xeon).", "r²SCAN relaxation of the stack in our DFT code, 10 runs (220 atoms): 265 to 751 s each on 16 vCPUs (AMD EPYC, Intel Xeon)."]}